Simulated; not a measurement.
{"formula": "HfZrGe", "space_group": "I4/mmm", "property": "optical response and colour of a metal", "method": {"name": "r²SCAN", "program": "dft", "known_error": "In our tests on 21 metals, its reflectance near 633 nm missed the measured one by 4 percentage points in the median, but by 19 to 28 in copper, TiN and AuAl₂, and in an earlier test by 38 in VN."}, "notes": ["The spectrum is that of independent particles, without local fields or spin–orbit coupling. The free electrons' damping isn't calculated, but taken as 0.1 eV. The transitions between bands are smeared by 0.1 eV, and their lifetimes, which would smooth peaks and dips, are left out.", "A reflectance is a flat surface's at normal incidence, and the colour is that of its mirror reflection in daylight. They and ε are means over polarisations. The film is free-standing and has that mean ε, and the sunlight is AM1.5G. The sphere is far smaller than the wavelength, and a value for a range is a mean over photon energy.", "The lowest plasmon is taken as the first energy at which ε₁ rises through zero with an ε₂ under 2, or under 5 if that zero is sharp. The strongest peak of energy loss can lie far higher. Over 8 eV ε₁ often grazes zero, so the plasmon can be many eV wide, and another zero could have counted. Its energy hasn't been tested against measurement."], "values": {"unscreened_plasma_energy_of_free_electrons_eV": 4.14, "least_unscreened_plasma_energy_over_polarisations_eV": 3.31, "polarisation_of_plasmon_and_onset": "across c", "lowest_plasmon_eV": 17.5, "interband_onset_eV": null, "reflectance_percent": {"450 nm": 48, "550 nm": 50, "633 nm": 52, "650 nm": 53}, "permittivity_at_633_nm": {"ε1": 0.92, "ε2": 20}, "interband_ε2": {"0.5 eV": 63, "0.75 eV": 35, "1 eV": 22, "1.25 eV": 20, "1.5 eV": 26, "2 eV": 19, "3 eV": 13, "5 eV": 9.4}, "colour_CIELAB": {"L*": 77, "a*": 0, "b*": 3, "C*": 3}, "sunlight_absorbed_by_an_opaque_piece_percent": 44, "daylight_through_a_10_nm_film_percent": 25, "width_of_hyperbolic_range_eV": 0.0, "absorption_of_a_small_sphere_in_water_um2_per_um3": {"400 to 700 nm": 16, "700 to 1350 nm": 5.6}, "mean_interband_ε2_from_800_to_2500_nm": 30}, "structure": {"cell": {"a": 3.931, "c": 15.317}, "sites": [["Hf", "4c", 0, 0.5, 0], ["Zr", "4e", 0, 0, 0.1793], ["Ge", "4e", 0, 0, 0.363]], "relaxed_in": "r²SCAN", "starting_structure": "a calculated one from the Alexandria database"}, "ground_state": {"method": "r²SCAN", "program": "dft", "energy_above_hull_meV_per_atom": 84, "magnetic_order": "none"}, "notes_on_the_results": {"notes": ["The free electrons' plasma energy is 4.14 eV (4.5 across c and 3.3 along c). The plasmon is given for light polarised across c, where the crystal conducts best. That polarisation's ε₁ first rises through zero at 1.90 eV, but with an ε₂ of 17 that is too damped to count as a plasmon. The lowest zero that is sharp, or has little loss, is the plasmon at 17.50 eV.", "Up to 8 eV, the mean ε₂ of the transitions between bands has a local peak of 11 at 6.3 eV. For light polarised across c, the ε₂ of the transitions between bands is already over 1 at 0.3 eV, the lowest energy that is looked at, so no onset is given. A clear window, in which it stays under 1 just above the plasmon, is looked for only where the plasmon lies under 5 eV.", "At 633 nm, depending on the polarisation, it reflects 50% across c and 56% along c, a contrast of 6 points.", "The absorption of a small sphere of it in water has no strong, clear peak between 0.5 and 5 eV, but rises to 45 μm² per μm³ by 5 eV. The sphere's plasmon needs ε₁ near −3.5 and a small ε₂.", "From 5.22 eV to 7.36 eV, ε₁ is negative for one polarisation and positive for another, and that is the widest of several such stretches. But to count as hyperbolic it has to be larger in size than ε₂ in both, and no such range is 0.05 eV wide. Within that stretch it comes nearest at 6.35 eV, where ε is −2.0 + 10i across c and 2.5 + 12i along c.", "The remaining notes are on the crystal's structure and ground state.", "The crystal lies 84 meV per atom above another structure of this formula, one from Alexandria in space group P-62m."]}, "run_times": {"this_property": ["r²SCAN single point with independent-particle optics (6 atoms, 512 k-points, 108 bands, k·p interpolation between the k-points): 87 s on 4 vCPUs (Intel Xeon)."]}}